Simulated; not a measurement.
{"property": "core-level binding energies and their shifts (XPS)", "surface": "bare anatase TiO₂(101)", "species": "What this step leaves on the surface.", "step": "Dissociative adsorption, on bare anatase TiO₂(101): MoO₂Cl₂ dissociates at its bond to Cl", "equation": "MoO₂Cl₂ → MoO₂Cl* + Cl*", "notation": "A star marks what is bound to the surface.", "molecules": ["MoO₂Cl₂, dichlorodioxomolybdenum"], "structure_from": "r²SCAN+rVV10 in our DFT code relaxed it, after a search with a learned potential. In that functional the step's energy is -1.78 eV, where a negative one is downhill. That doesn't show that the step occurs, and the product may have lower forms.", "series": ["Core levels after a step on several surfaces: MoO₂Cl₂ dissociates at its bond to Cl, changing the surface", "Core levels after a step on bare anatase TiO₂(101): MoO₂Cl₂ loses one Cl after another, the first as it arrives from the gas, changing the number of ligands already lost"], "slab": "The slab was cut from the bulk crystal, with 4 corrugated layers, of which the lowest is held. Its back is bare and relaxed. Here its cell has 98 O, 48 Ti, Mo and 2 Cl in all, on 1.16 nm², which makes 0.86 of the added species per nm².", "definition": "A binding energy is the energy that takes one electron out of that atom's core shell, with the other electrons relaxed and the nuclei held, as in the main line of an X-ray photoelectron spectrum (XPS). It counts from the clean face's vacuum level, with the substrate's own lines held where they are on the clean face, as spectra are aligned in practice. A measured spectrum counts from the sample's Fermi level, and so lies several eV lower, so it's the distances between the lines here, the substrate's included, that compare with one. A shift is this line less the other, so that a positive one is a higher binding energy. Its initial-state part is the change in the depth of the shell's Kohn–Sham level without a hole, and its final-state part is the rest, which is negative where the hole is better screened. Satellites, multiplets and vibrations are left out.", "method": "Plane-wave PAW DFT in VASP 6.6.1, in r²SCAN, HSE06 and PBEsol, all on that one structure, with a cutoff of 450 eV, real-space projectors, Gaussian smearing of 0.05 eV, the Γ point, and the Coulomb kernel cut off across the vacuum. The PAW files are O, Ti_sv, Mo_sv and Cl_GW. Each energy is the difference of two self-consistent total energies, with and without the hole (ΔSCF). The hole is spherical and has no spin, and the rest of the core is frozen. The runs have no spin. The electron leaves the slab. Our own classical correction turns the thin slab, with a hole in every cell, into a thick solid with one hole. It treats the hole as a charge in a layered dielectric (after Komsa and Pasquarello, Phys. Rev. Lett. 110, 095505, 2013), whose permittivity is the slab's own answer to a field in r²SCAN. With a hole the bands' fillings are held, with few or no empty bands, so VASP's warnings of too few bands and of their order are expected. The energy is minimised until a step gains under 3 meV, or for at most 16 steps (twice, if those still gain over 30), in PBEsol from the ground state's orbitals, and then in each other functional from the last one's. That aims at the state which grows out of the ground state, though where the hole pulls an empty level down, electrons can drift into it. Charges are Bader's, from critic2, and count the hole's own. They're only a rough guide to a shift, since a hole makes its atom's basin swell, and the border between two atoms of one element moves easily. So a species' gain of Bader electrons overstates what the hole draws from the slab, most of all where its atom is bonded to the surface. A bond here is a distance within about 0.4 Å of the sum of two covalent radii.", "scale": "", "known_errors": "Our lab check was on OH, water and small molecules on oxides, half of them on TiO₂. r²SCAN missed 14 measured shifts between two lines of one element in one sample by 0.30 eV on average, or 11% of their mean size (HSE06 by 0.31 eV and PBEsol by 0.29 eV), and by 1.1 at most, and had the right sign in 14 of the 14 of 0.2 eV or more. It missed 4 distances between lines of unlike elements by 0.34 eV on average, or 0.16% (HSE06 by 0.26 eV and PBEsol by 0.53 eV), and by 0.5 at most. That met our own marks. It had no case like this one, with such a species on this sort of substrate, so these values' errors may be larger. A transition metal's own line in a compound is less sure: r²SCAN missed 6 measured shifts of Ti, Cr, Fe and Co between gases by 0.45 eV on average, or 18% (HSE06 by 0.30 eV). The scale of Mo and Ti is set in a metallic crystal, and carries over to other materials less well. On such scales r²SCAN's binding energies of gases were off from measurements by -0.1 to +0.1 eV for Sn, -1.2 to -0.3 eV for Ti, -1.1 to -0.3 eV for Cr, +0.3 to +0.4 eV for Fe and +0.2 to +0.9 eV for Co (at most 0.3%), and no other element was tested. A distance between such a line and another element's has that error too, and shifts between like compounds should be surer. On the molecules by which we chose the PAW files, r²SCAN's shifts differed on average from those of all-electron PySCF, whose whole core relaxes, by 0.17 eV for Mo (3%; 4 molecules; 0.04 eV in the final-state part alone), 0.09 eV for Cl (3%; 7 molecules; 0.03 eV in the final-state part alone), 0.03 eV for O (2%; 8 molecules; 0.05 eV in the final-state part alone) and 0.09 eV for Ti (3%; 3 molecules; 0.10 eV in the final-state part alone). In tests on a few insulators and semiconductors, a line moved by 0.03 eV on average and 0.16 at most with the holes twice as far apart, at the same coverage (21 holes, in PBEsol); by 0.03 eV on average and 0.10 at most with a thicker slab (9 holes, in PBEsol); by 0.01 eV on average and 0.08 at most with a finer k-mesh (15 holes, in PBEsol); by 0.03 eV on average and 0.13 at most with a cutoff of 600 eV and exact projectors (9 holes, in r²SCAN). Between our thin slabs of one compound, the distance of the substrate's own lines from each other varies by up to about 0.4 eV (0.7 in SrTiO₃). No shift of a surface species from a free molecule was checked against measurements, and such a one also has the error of the face's vacuum level. The lines are for this coverage, and include the field of the species in the other cells. In three PBEsol tests outside metals, a quarter of the coverage moved a line by 0.14 to 0.37 eV, or 14 to 27% of the species' change to the vacuum level. A line also depends on its structure: bonds 0.02 Å shorter moved one molecule's Hf 4f by 0.22 eV.", "substrate": {"about": "Its own lines are of a hole on one atom near the clean slab's middle, which is only 6 Å under its outermost atoms, moved by their initial-state shifts to the mean of that element's atoms there.", "binding_energy_eV": {"Ti 2p3/2": {"r²SCAN": 463.4, "HSE06": 463.7, "PBEsol": 462.98}, "O 1s": {"r²SCAN": 535.58, "HSE06": 535.64, "PBEsol": 535.67}}, "electronic_permittivity_in_the_slab's_middle_in_r²SCAN": 5.4, "change_of_the_vacuum_level_from_the_clean_face's_in_r²SCAN_eV": 0.49}, "lines": [{"line": "Mo 3d5/2", "atom": "Mo1", "which_is": "Mo in ClMoO2, bonded to 2 O and Cl, and to O of the surface", "atoms_like_it_with_itself": 1, "bond_lengths_ang": {"O": [1.67, 1.75], "Cl": [2.3], "surface O": [1.82]}, "height_over_the_clean_face's_outermost_heavy_atom_ang": 1.5, "doubt": "Its energy was slow to settle, probably as electrons drifted into a level that the hole pulls down. So every functional's value may include some or all of that transfer, and a measured line may be split, or lie higher. The functionals differ by over 1 eV, which is far more than usual.", "binding_energy_eV": {"r²SCAN": 238.07, "HSE06": 238.91, "PBEsol": 237.52}, "shifts": [{"from": "free MoO2Cl2's Mo bonded to 2 O and 2 Cl", "eV": {"r²SCAN": -1.54, "HSE06": -1.37, "PBEsol": -1.63}, "initial-state_part_in_r²SCAN_eV": 0.15, "final-state_part_in_r²SCAN_eV": -1.69}], "in_r²SCAN": {"bader_charge_without_and_with_the_hole_e": [2.58, 2.29], "species'_gain_of_bader_electrons_with_the_hole": 0.5, "correction_for_the_hole's_images_already_included_eV": 3.39}}, {"line": "Cl 2p3/2", "atom": "Cl2", "which_is": "Cl, bonded to Ti of the surface", "atoms_like_it_with_itself": 1, "bond_lengths_ang": {"surface Ti": [2.25]}, "height_over_the_clean_face's_outermost_heavy_atom_ang": 1.6, "binding_energy_eV": {"r²SCAN": 203.15, "HSE06": 203.21, "PBEsol": 203.19}, "shifts": [{"from": "free MoO2Cl2's Cl bonded to Mo", "eV": {"r²SCAN": -3.39, "HSE06": -3.38, "PBEsol": -3.38}, "initial-state_part_in_r²SCAN_eV": -1.78, "final-state_part_in_r²SCAN_eV": -1.61}], "in_r²SCAN": {"bader_charge_without_and_with_the_hole_e": [-0.54, 0.09], "species'_gain_of_bader_electrons_with_the_hole": 0.3, "correction_for_the_hole's_images_already_included_eV": 3.34}}, {"line": "O 1s", "atom": "O3", "which_is": "O in ClMoO2, bonded to Mo, and to Ti of the surface", "atoms_like_it_with_itself": 1, "bond_lengths_ang": {"Mo": [1.75], "surface Ti": [2.13]}, "height_over_the_clean_face's_outermost_heavy_atom_ang": 1.2, "binding_energy_eV": {"r²SCAN": 536.51, "HSE06": 536.59, "PBEsol": 536.54}, "shifts": [{"from": "the substrate's own line", "eV": {"r²SCAN": 0.92, "HSE06": 0.95, "PBEsol": 0.87}, "initial-state_part_in_r²SCAN_eV": 0.64, "final-state_part_in_r²SCAN_eV": 0.28}, {"from": "free MoO2Cl2's O bonded to Mo", "eV": {"r²SCAN": -1.89, "HSE06": -1.85, "PBEsol": -1.92}, "initial-state_part_in_r²SCAN_eV": -0.38, "final-state_part_in_r²SCAN_eV": -1.51}], "in_r²SCAN": {"bader_charge_without_and_with_the_hole_e": [-0.94, -0.62], "species'_gain_of_bader_electrons_with_the_hole": 0.34, "correction_for_the_hole's_images_already_included_eV": 3.39}}, {"line": "Cl 2p3/2", "atom": "Cl4", "which_is": "Cl in ClMoO2, bonded to Mo, and to Ti of the surface", "atoms_like_it_with_itself": 1, "bond_lengths_ang": {"Mo": [2.3], "surface Ti": [2.88]}, "height_over_the_clean_face's_outermost_heavy_atom_ang": 1.9, "binding_energy_eV": {"r²SCAN": 205.14, "HSE06": 205.26, "PBEsol": 205.1}, "shifts": [{"from": "free MoO2Cl2's Cl bonded to Mo", "eV": {"r²SCAN": -1.4, "HSE06": -1.33, "PBEsol": -1.47}, "initial-state_part_in_r²SCAN_eV": 0.01, "final-state_part_in_r²SCAN_eV": -1.41}], "in_r²SCAN": {"bader_charge_without_and_with_the_hole_e": [-0.5, 0.11], "species'_gain_of_bader_electrons_with_the_hole": 0.25, "correction_for_the_hole's_images_already_included_eV": 3.46}}, {"line": "O 1s", "atom": "O5", "which_is": "O in ClMoO2, bonded to Mo", "atoms_like_it_with_itself": 1, "bond_lengths_ang": {"Mo": [1.67]}, "height_over_the_clean_face's_outermost_heavy_atom_ang": 2.9, "binding_energy_eV": {"r²SCAN": 536.8, "HSE06": 536.97, "PBEsol": 536.81}, "shifts": [{"from": "the substrate's own line", "eV": {"r²SCAN": 1.22, "HSE06": 1.32, "PBEsol": 1.14}, "initial-state_part_in_r²SCAN_eV": 0.96, "final-state_part_in_r²SCAN_eV": 0.26}, {"from": "free MoO2Cl2's O bonded to Mo", "eV": {"r²SCAN": -1.59, "HSE06": -1.47, "PBEsol": -1.66}, "initial-state_part_in_r²SCAN_eV": -0.06, "final-state_part_in_r²SCAN_eV": -1.53}], "in_r²SCAN": {"bader_charge_without_and_with_the_hole_e": [-0.72, -0.46], "species'_gain_of_bader_electrons_with_the_hole": 0.37, "correction_for_the_hole's_images_already_included_eV": 3.44}}, {"line": "Ti 2p3/2", "atom": "Ti6", "which_is": "surface Ti bonded to 5 O, and to Cl of the species", "atoms_like_it_with_itself": 1, "bond_lengths_ang": {"O": [1.8, 1.82, 1.95, 1.96, 2.07], "species Cl": [2.88]}, "height_over_the_clean_face's_outermost_heavy_atom_ang": -0.8, "binding_energy_eV": {"r²SCAN": 463.21, "HSE06": 463.46, "PBEsol": 462.8}, "shifts": [{"from": "the substrate's own line", "eV": {"r²SCAN": -0.19, "HSE06": -0.24, "PBEsol": -0.18}, "initial-state_part_in_r²SCAN_eV": -0.37, "final-state_part_in_r²SCAN_eV": 0.18}], "in_r²SCAN": {"bader_charge_without_and_with_the_hole_e": [2.27, 2.06], "correction_for_the_hole's_images_already_included_eV": 3.1}}, {"line": "Ti 2p3/2", "atom": "Ti7", "which_is": "surface Ti bonded to 5 O, and to Cl of the species", "atoms_like_it_with_itself": 1, "bond_lengths_ang": {"O": [1.88, 1.94, 1.97, 1.99, 2.24], "species Cl": [2.25]}, "height_over_the_clean_face's_outermost_heavy_atom_ang": -0.6, "binding_energy_eV": {"r²SCAN": 463.5, "HSE06": 463.74, "PBEsol": 463.06}, "shifts": [{"from": "the substrate's own line", "eV": {"r²SCAN": 0.1, "HSE06": 0.05, "PBEsol": 0.08}, "initial-state_part_in_r²SCAN_eV": 0.07, "final-state_part_in_r²SCAN_eV": 0.03}], "in_r²SCAN": {"bader_charge_without_and_with_the_hole_e": [2.27, 2.05], "correction_for_the_hole's_images_already_included_eV": 3.17}}, {"line": "O 1s", "atom": "O8", "which_is": "surface O bonded to 2 Ti, and to Mo of the species", "atoms_like_it_with_itself": 1, "bond_lengths_ang": {"Ti": [2.08, 2.24], "species Mo": [1.82]}, "height_over_the_clean_face's_outermost_heavy_atom_ang": 0.2, "binding_energy_eV": {"r²SCAN": 536.7, "HSE06": 536.77, "PBEsol": 536.74}, "shifts": [{"from": "the substrate's own line", "eV": {"r²SCAN": 1.11, "HSE06": 1.13, "PBEsol": 1.07}, "initial-state_part_in_r²SCAN_eV": 0.83, "final-state_part_in_r²SCAN_eV": 0.28}], "in_r²SCAN": {"bader_charge_without_and_with_the_hole_e": [-1.09, -0.71], "correction_for_the_hole's_images_already_included_eV": 3.31}}, {"line": "Ti 2p3/2", "atom": "Ti9", "which_is": "surface Ti bonded to 5 O, and to O of the species", "atoms_like_it_with_itself": 1, "bond_lengths_ang": {"O": [1.81, 1.88, 1.94, 2.01, 2.08], "species O": [2.13]}, "height_over_the_clean_face's_outermost_heavy_atom_ang": -0.7, "binding_energy_eV": {"r²SCAN": 463.37, "HSE06": 463.64, "PBEsol": 462.95}, "shifts": [{"from": "the substrate's own line", "eV": {"r²SCAN": -0.03, "HSE06": -0.05, "PBEsol": -0.03}, "initial-state_part_in_r²SCAN_eV": -0.17, "final-state_part_in_r²SCAN_eV": 0.14}], "in_r²SCAN": {"bader_charge_without_and_with_the_hole_e": [2.31, 2.11], "correction_for_the_hole's_images_already_included_eV": 3.11}}], "agreement_of_the_functionals": {"shifts_whose_sign_they_agree_on": 9, "shifts_whose_sign_they_disagree_on": 0, "other_shifts_within_0.1_eV_of_zero_in_one_or_more": 2, "their_mean_span": "0.10 eV, or 8% of the shifts' mean size"}, "clean_face's_top_atoms'_binding_energies_in_r²SCAN_eV": ["O bonded to 2 Ti, 0.0 Å deep: 535.58", "Ti bonded to 5 O, 0.9 Å deep: 463.26", "O bonded to 3 Ti, 0.6 Å deep: 535.92", "Ti bonded to 6 O, 1.4 Å deep: 463.46", "O bonded to 3 Ti, 1.4 Å deep: 535.66", "O bonded to 3 Ti, 2.4 Å deep: 536.18"], "structure": {"about": "In Å, with z along the outward normal. The atoms with lines are numbered, and the rest of the species and the slab's nearest atoms follow.", "cell_ang": [[11.325, 0.0, 0.0], [0.0, 10.247, 0.0], [0.0, 0.0, 26.0]], "atoms": ["Mo1 0.00 0.00 0.00", "Cl2 0.37 -3.82 0.06", "O3 -1.40 1.00 -0.27", "Cl4 1.99 1.07 0.42", "O5 -0.30 -0.84 1.41", "Ti6 2.24 2.00 -2.29", "Ti7 0.32 -3.31 -2.13", "O8 0.21 -1.22 -1.33", "Ti9 -1.58 1.98 -2.16", "O 2.23 2.92 -3.84", "O -1.57 3.65 -1.45", "O 2.25 3.65 -1.50", "O -1.53 2.93 -3.79", "O 0.34 -5.03 -2.90", "O -1.59 -3.60 -2.24", "O -3.46 1.49 -2.16", "O 4.12 1.48 -2.13", "O 0.36 1.47 -2.13", "O 2.27 -3.60 -2.26", "O 0.35 -2.10 -3.71", "O 2.23 0.04 -2.95", "Ti 0.34 -0.28 -3.18", "O -1.55 0.09 -3.02", "Ti 2.27 4.78 -2.94", "Ti -1.59 4.74 -2.93", "Ti -3.42 -0.34 -2.95", "Ti 4.11 -0.35 -2.93", "O -3.39 -1.51 -1.53"]}, "run_times": ["the ground state of a slab in VASP, in PBEsol and then r²SCAN and then HSE06, with its answer to a field (149 atoms): 7,592 s on 16 vCPUs (AMD EPYC).", "a core hole of a slab in VASP, in PBEsol and then r²SCAN and then HSE06, 9 runs (149 atoms): 2,597 to 5,074 s each on 16 vCPUs (AMD EPYC, Intel Xeon)."]}